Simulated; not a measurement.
{"series": "Ions by the loss of OH2 from MCp(OH2), in the gas", "what_changes": "the central atom, M", "about": "These values are gathered from the members' own records, and the series may have further members that aren't given here. A pair of members is compared in the methods that have both. The methods disagree on it if two put it in opposite orders, each by more than any stated margin, and it's otherwise too close to tell if one is within that margin. Signs are counted likewise. A percentage is null where the mean size is within the margin. Agreement between methods doesn't show that they're right.", "quantities": [{"quantity": "the threshold at 0 K of dissociative ionisation, in eV", "methods_and_checks": ["A threshold is the least energy that an electron has to bring for the parts at rest, with no barrier or resonance calculated, and a negative one means that the step gives out energy. Single points in PySCF, in a triple-zeta basis with diffuse functions (quadruple zeta for CCSD(T)), on ωB97X-D3(BJ) structures, with a shared spin–orbit shift and, unless the value is vertical, zero-point energy. A member may never have been made. Each ion has the lowest form that any start reached. Other isomers weren't searched for, and may lie lower. The check that follows covers only the members that are marked as within it. On 16 measured thresholds of dissociative ionisation (of halomethanes, three hydrides and three carbonyls), ωB97M-V is off by a mean of 0.25 eV (2.1%), which passes the limit of 3% that was set beforehand, as do its trends."], "members": [{"member": "e⁻ + CoCp(OH2) → CoCp⁺ + H2O + 2 e⁻", "ωB97M-V": 7.54, "PBE0-D3(BJ)": 7.45, "r²SCAN-D4": 7.68, "B2GP-PLYP-D3(BJ)": 7.91, "CCSD(T)": 7.76}, {"member": "e⁻ + RhCp(OH2) → RhCp⁺ + H2O + 2 e⁻", "ωB97M-V": 7.1, "PBE0-D3(BJ)": 7.08, "r²SCAN-D4": 7.16, "B2GP-PLYP-D3(BJ)": 7.0, "CCSD(T)": 7.09}, {"member": "e⁻ + IrCp(OH2) → IrCp⁺ + H2O + 2 e⁻", "note": "The methods disagree on the spin of IrCp(OH2): the singlet is lower in B2GP-PLYP-D3(BJ), by up to 0.04 eV. The relaxed IrCp(OH2) is taken as the triplet in every method.", "ωB97M-V": 7.3, "PBE0-D3(BJ)": 7.32, "r²SCAN-D4": 7.53, "B2GP-PLYP-D3(BJ)": 7.26, "CCSD(T)": 7.35}, {"member": "e⁻ + CuCp(OH2) → CuCp⁺ + H2O + 2 e⁻", "ωB97M-V": 8.35, "PBE0-D3(BJ)": 8.28, "r²SCAN-D4": 8.37, "B2GP-PLYP-D3(BJ)": 8.47, "CCSD(T)": 8.58}], "agreement": {"margin": 0.05, "all methods": {"on_each_member's_sign": {"agree": 4, "disagree": 0}, "on_each_pair's_order": {"agree": 6, "disagree": 0}}, "PBE0-D3(BJ) against ωB97M-V": {"on_each_member's_sign": {"agree": 4, "disagree": 0}, "on_each_pair's_order": {"agree": 6, "disagree": 0}, "mean_difference": -0.04, "mean_absolute_difference_as_percent_of_the_mean_size": 0.7, "mean_absolute_difference_in_changes_between_members_as_percent_of_their_mean_size": 9.5}, "r²SCAN-D4 against ωB97M-V": {"on_each_member's_sign": {"agree": 4, "disagree": 0}, "on_each_pair's_order": {"agree": 6, "disagree": 0}, "mean_difference": 0.113, "mean_absolute_difference_as_percent_of_the_mean_size": 1.5, "mean_absolute_difference_in_changes_between_members_as_percent_of_their_mean_size": 17.8}, "B2GP-PLYP-D3(BJ) against ωB97M-V": {"on_each_member's_sign": {"agree": 4, "disagree": 0}, "on_each_pair's_order": {"agree": 6, "disagree": 0}, "mean_difference": 0.0875, "mean_absolute_difference_as_percent_of_the_mean_size": 2.1, "mean_absolute_difference_in_changes_between_members_as_percent_of_their_mean_size": 39.3}, "CCSD(T) against ωB97M-V": {"on_each_member's_sign": {"agree": 4, "disagree": 0}, "on_each_pair's_order": {"agree": 6, "disagree": 0}, "mean_difference": 0.123, "mean_absolute_difference_as_percent_of_the_mean_size": 1.7, "mean_absolute_difference_in_changes_between_members_as_percent_of_their_mean_size": 22.3}}}, {"quantity": "the threshold at 0 K of dissociative attachment, with the electron on what remains, in eV", "methods_and_checks": ["A threshold is the least energy that an electron has to bring for the parts at rest, with no barrier or resonance calculated, and a negative one means that the step gives out energy. Single points in PySCF, in a triple-zeta basis with diffuse functions (quadruple zeta for CCSD(T)), on ωB97X-D3(BJ) structures, with a shared spin–orbit shift and, unless the value is vertical, zero-point energy. A member may never have been made. Each ion has the lowest form that any start reached. Other isomers weren't searched for, and may lie lower. Thresholds of attachment aren't checked against measurements."], "members": [{"member": "e⁻ + CoCp(OH2) → CoCp⁻ + H2O", "note": "CoCp⁻ keeps 1 imaginary mode, of up to 175i cm⁻¹, which pushing the atoms that way didn't remove.", "ωB97M-V": 0.15, "PBE0-D3(BJ)": 0.01, "r²SCAN-D4": -0.04, "B2GP-PLYP-D3(BJ)": 0.08, "CCSD(T)": 0.11}, {"member": "e⁻ + RhCp(OH2) → RhCp⁻ + H2O", "ωB97M-V": 0.03, "PBE0-D3(BJ)": -0.09, "r²SCAN-D4": -0.1, "B2GP-PLYP-D3(BJ)": -0.05, "CCSD(T)": -0.12}, {"member": "e⁻ + IrCp(OH2) → IrCp⁻ + H2O", "note": "The methods disagree on the spin of IrCp(OH2): the singlet is lower in B2GP-PLYP-D3(BJ), by up to 0.04 eV. The relaxed IrCp(OH2) is taken as the triplet in every method.", "ωB97M-V": -0.18, "PBE0-D3(BJ)": -0.22, "r²SCAN-D4": -0.27, "B2GP-PLYP-D3(BJ)": -0.22, "CCSD(T)": -0.34}, {"member": "e⁻ + CuCp(OH2) → CuCp⁻ + H2O", "note": "CuCp⁻ keeps 1 imaginary mode, of up to 67i cm⁻¹, which pushing the atoms that way didn't remove.", "ωB97M-V": 0.11, "PBE0-D3(BJ)": -0.03, "r²SCAN-D4": -0.03, "B2GP-PLYP-D3(BJ)": 0.08, "CCSD(T)": 0.18}], "agreement": {"margin": 0.05, "all methods": {"on_each_member's_sign": {"agree": 1, "disagree": 0, "too_close_to_tell": 3}, "on_each_pair's_order": {"agree": 5, "disagree": 0, "too_close_to_tell": 1}}, "PBE0-D3(BJ) against ωB97M-V": {"on_each_member's_sign": {"agree": 1, "disagree": 0, "too_close_to_tell": 3}, "on_each_pair's_order": {"agree": 5, "disagree": 0, "too_close_to_tell": 1}, "mean_difference": -0.11, "mean_absolute_difference_as_percent_of_the_mean_size": 93.6, "mean_absolute_difference_in_changes_between_members_as_percent_of_their_mean_size": 29.9}, "r²SCAN-D4 against ωB97M-V": {"on_each_member's_sign": {"agree": 1, "disagree": 0, "too_close_to_tell": 3}, "on_each_pair's_order": {"agree": 5, "disagree": 0, "too_close_to_tell": 1}, "mean_difference": -0.138, "mean_absolute_difference_as_percent_of_the_mean_size": 117.0, "mean_absolute_difference_in_changes_between_members_as_percent_of_their_mean_size": 29.0}, "B2GP-PLYP-D3(BJ) against ωB97M-V": {"on_each_member's_sign": {"agree": 3, "disagree": 0, "too_close_to_tell": 1}, "on_each_pair's_order": {"agree": 5, "disagree": 0, "too_close_to_tell": 1}, "mean_difference": -0.055, "mean_absolute_difference_as_percent_of_the_mean_size": 46.8, "mean_absolute_difference_in_changes_between_members_as_percent_of_their_mean_size": 16.8}, "CCSD(T) against ωB97M-V": {"on_each_member's_sign": {"agree": 3, "disagree": 0, "too_close_to_tell": 1}, "on_each_pair's_order": {"agree": 5, "disagree": 0, "too_close_to_tell": 1}, "mean_difference": -0.07, "mean_absolute_difference_as_percent_of_the_mean_size": 89.4, "mean_absolute_difference_in_changes_between_members_as_percent_of_their_mean_size": 74.8}}}]}